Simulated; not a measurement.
{"formula": "Ca3Ta3VN8", "space_group": "R-3m", "property": "band gap", "method": {"name": "HSE06, without phonons or spin–orbit coupling", "program": "dft", "known_error": "In our tests HSE06 left no gap in two magnets that are measured to have one of about 1 eV or more."}, "notes": ["The calculation keeps the crystal's symmetry, so it could miss a gap that needs orbitals or charges to order, or atoms to pair.", "The remaining notes are on the crystal's structure and ground state.", "r²SCAN can give a metal moments that are too large, or that the real one lacks, and can choose the wrong order."], "caution": "Some of these results are doubtful; see the notes after them.", "values": {"band_gap_eV": 0.0}, "structure": {"cell": {"a": 6.206, "c": 16.7}, "sites": [["Ca", "9d", 0.5, 0, 0.5], ["Ta", "9e", 0.5, 0, 0], ["V", "3a", 0, 0, 0], ["N", "6c", 0, 0, 0.2622], ["N", "18h", 0.166, 0.834, 0.0656]], "relaxed_in": "r²SCAN", "starting_structure": "a calculated one from the Alexandria database"}, "ground_state": {"method": "r²SCAN", "program": "dft", "energy_above_hull_meV_per_atom": 81, "band_gap_eV": 0.0, "band_gap_with_spin_orbit_eV": 0.0, "magnetic_order": "ferromagnetic", "kind_of_order_is_decided_in_this_method": false}, "notes_on_the_results": {"notes": ["It isn't counted as a half-metal in HSE06: the majority spin has a gap of 0.08 eV, but the Fermi level lies at or beyond its lower edge.", "HSE06's state is the lower of two that were found with the d or f orbitals filled differently, by 2 meV per atom.", "The remaining notes are on the crystal's structure and ground state.", "The magnetic order is undecided, since the lowest states are too close to rank with confidence.", "A distortion to a lower symmetry shifts atoms by up to 0.02 Å, which is averaged out in the structure that is given.", "Without a U, r²SCAN may turn an insulating nitride with moments into a metal: in our tests HSE06 opened a gap of over 0.3 eV in 12 of 40 such metals."]}, "run_times": {"this_property": ["HSE06 single point with band energies, 2 runs (15 atoms, 100 k-points, bands at 8 k-points, spin-polarised): 98 s to 4.0 min each on 16 vCPUs (AMD EPYC).", "PBEsol+U single point, 6 runs (15 atoms, 16 k-points, spin-polarised): 9 to 14 s each on 4 vCPUs (AMD EPYC), summing to 61 s.", "PBEsol+U search for the lowest filling of the orbitals (15 atoms, 16 k-points, spin-polarised, light settings): 52 s on 4 vCPUs (AMD EPYC).", "Together these used 98 vCPU-minutes."]}}